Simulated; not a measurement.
{"formula": "MnPt5Ge", "space_group": "P4/mmm", "property": "relaxed structure and formation energy", "method": {"name": "r²SCAN", "program": "our DFT code", "known_error": "On magnetic metals in our tests, it missed measured formation enthalpies by 0.08 eV per atom and volumes by 2% on average. Its competing phases and elements may have used any of our builds. Put on one zero, their energies agreed within 0.13 meV per atom in nine of ten, but about one magnetic run in fifty ended in another state."}, "notes": ["A learned potential took the relaxation's first steps, and DFT finished it. No distortion of lower symmetry was looked for, except any that an order of spins or orbitals brings, so the crystal may be unstable against one.", "The values with spin–orbit coupling rest on a further run, with no atom moved and the spins started along c. All the others leave it out. In our tests on six compounds, our DFT code and VASP differed by 0.01 eV per atom on average in the coupling's effect on the formation energy.", "The hull is built from a list of measured and predicted phases of these elements, in the same method. Most of those were relaxed by a learned potential and then loosely by DFT, which in a few left the potential's cell as it was.", "In our tests the cohesive energies of 22 transition metals missed by 0.4 eV per atom on average, and a compound carries its elements' errors in proportion.", "The states at the Fermi level are averaged over about 0.1 eV.", "A label such as Pt1 counts that element's sites, in the structure's order.", "The formation energy is relative to antiferromagnetic δ-Mn (lower in r²SCAN than its usual form), fcc Pt and diamond Ge.", "Our list of phases has no other structure of this formula, so none was compared.", "r²SCAN can give a metal moments that are too large, or that the real one lacks, and can choose the wrong order."], "values": {"formation_energy_eV_per_atom": -0.477, "energy_above_hull_meV_per_atom": 0, "cohesive_energy_eV_per_atom": 5.55, "band_gap_eV": 0.0, "states_at_fermi_level_per_eV_per_atom": 0.54, "unenhanced_sommerfeld_coefficient_mJ_per_K2_per_mol_of_atoms": 1.28, "density_g_per_cm3": 16.66, "volume_Å3_per_atom": 15.71, "magnetic_order": "ferromagnetic", "kind_of_order_is_decided_in_this_method": true, "net_moment_μB_per_formula_unit": 4.38, "formation_energy_with_spin_orbit_eV_per_atom": -0.443, "band_gap_with_spin_orbit_eV": 0.0, "states_at_fermi_level_with_spin_orbit_per_eV_per_atom": 0.54, "dimensions_of_bonding": 3, "is_polar": false, "nearest_neighbours_Å": {"Pt–Ge": 2.52, "Mn–Pt": 2.77}, "neighbours": {"Mn": "12 Pt (4 at 2.77 and 8 at 2.79 Å) [cuboctahedron]", "Pt1": "4 Mn at 2.77 Å and 8 Pt at 2.79 Å [cuboctahedron]", "Pt2": "2 Ge at 2.52 Å, 7 Pt (4 at 2.77, 2 at 2.79 and 1 at 3.18 Å) and 2 Mn at 2.79 Å", "Ge": "8 Pt at 2.52 Å [cube]"}, "shortest_distances_of_other_pairs_Å": {"Mn–Mn": 3.92, "Ge–Ge": 3.92}, "lowest_mixture_of_other_formulas": [{"formula": "MnPt3", "space_group": "Pm-3m", "share_of_atoms": 0.571, "formation_energy_eV_per_atom": -0.515, "structure_is_from": "the Materials Project"}, {"formula": "Pt2Ge", "space_group": "I4/mmm", "share_of_atoms": 0.429, "formation_energy_eV_per_atom": -0.428, "structure_is_by_analogy": true}], "energy_above_that_mixture_meV_per_atom": 0}, "structure": {"cell": {"a": 3.921, "c": 7.151}, "sites": [["Mn", "1a", 0, 0, 0], ["Pt", "1c", 0.5, 0.5, 0], ["Pt", "4i", 0, 0.5, 0.2776], ["Ge", "1d", 0.5, 0.5, 0.5]], "relaxed_in": "r²SCAN", "before_relaxation": {"source": "a calculated one, made by putting other elements into a structure from the Materials Project or the Crystallography Open Database and relaxing it with the learned potential PET-OMat", "space_group": "P4/mmm", "cell": {"a": 3.944, "c": 7.185}, "sites": [["Mn", "1a", 0, 0, 0], ["Pt", "1c", 0.5, 0.5, 0], ["Pt", "4i", 0, 0.5, 0.2734], ["Ge", "1d", 0.5, 0.5, 0.5]]}}, "notes_on_the_results": {"notes": ["The relaxed crystal is itself among the listed phases, one from Alexandria."]}, "run_times": {"relaxation_and_ground_state": ["Our DFT code, r²SCAN single point, 9 runs (spin-polarised): from 9 s (7 atoms, 96 k-points) to 26 s (7 atoms, 810 k-points) on 4 vCPUs (AMD EPYC), summing to 2.7 min.", "Our DFT code, r²SCAN single point, 6 runs (spin-polarised): from 12 s (14 atoms, 192 k-points, light settings) to 37 s (28 atoms, 196 k-points) on 16 vCPUs (AMD EPYC), summing to 2.1 min.", "Our DFT code, r²SCAN relaxation, 6 runs (spin-polarised): from 12 s (7 atoms, 384 k-points, 5 steps) to 55 s (28 atoms, 196 k-points, 4 steps) on 16 vCPUs (AMD EPYC), summing to 3.0 min.", "Our DFT code, r²SCAN single point with band energies (7 atoms, 810 k-points, bands at 205 k-points, spin-polarised): 16 s on 16 vCPUs (AMD EPYC).", "Our DFT code, r²SCAN single point with density of states (7 atoms, 216 k-points, 1,728-point k-mesh for the density of states, spin-polarised): 12 s on 16 vCPUs (AMD EPYC).", "Our DFT code, r²SCAN+SOC single point with density of states (7 atoms, 216 k-points, 1,728-point k-mesh for the density of states): 23 s on 16 vCPUs (AMD EPYC).", "Together these used 1.8 vCPU-hours."]}}